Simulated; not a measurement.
{"formula": "VNi3", "space_group": "I4/mmm", "property": "Raman spectrum", "method": {"name": "harmonic modes at Γ, from force constants by perturbation theory in r²SCAN", "program": "The DFT code, with our own scripts for the modes and their symmetries", "known_error": "In our tests on 8 metals, half of 23 measured Raman lines were met within 2.1%, but three were 13 to 15% off."}, "notes": ["The lines' areas aren't calculated.", "The k-points can move a metal's low modes far: in our tests a denser mesh raised one by half in one metal, and made a large imaginary one real in another."], "caution": "Some of these results are doubtful; see the notes after them.", "values": {"lines_allowed_by_symmetry": 2, "strongest_line_cm-1": null, "strongest_line_percent_of_area": null, "strongest_line_efficiency_1e-9_per_cm_per_sr": null, "total_efficiency_1e-9_per_cm_per_sr": null, "lines": [{"frequency_cm-1": 217, "symmetry": "B1g", "kinetic_energy_and_motion": "Ni 100%"}, {"frequency_cm-1": 278, "symmetry": "Eg", "kinetic_energy_and_motion": "Ni 100%"}], "optical_modes_by_where_symmetry_allows_them": {"Raman": "B1g + Eg", "infrared": "2A2u + 2Eu"}}, "structure": {"cell": {"a": 3.49, "c": 7.131}, "sites": [["V", "2a", 0, 0, 0], ["Ni", "2b", 0, 0, 0.5], ["Ni", "4d", 0, 0.5, 0.25]], "relaxed_in": "r²SCAN", "starting_structure": "a measured one from the Crystallography Open Database"}, "ground_state": {"method": "r²SCAN", "program": "dft", "energy_above_hull_meV_per_atom": 0, "magnetic_order": "none"}, "notes_on_the_results": {"notes": ["In r²SCAN the crystal has no gap, so any laser would be in resonance.", "A separate calculation of its harmonic spectrum, by frozen waves, found no imaginary mode at its own wavevectors."]}, "run_times": {"this_property": ["r²SCAN DFPT Γ-point phonons with their ground state (4 atoms, 4,800 k-points): 7.2 min on 16 vCPUs (Intel Xeon)."]}}